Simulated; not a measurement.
{"formula": "K4V2O7", "space_group": "C2/m", "property": "quasiparticle band gap", "method": {"name": "G₀W₀ from r²SCAN with the DFT code's correction for the incomplete basis, without phonons or spin–orbit coupling", "program": "The DFT code, with the basis correction from", "known_error": "In our tests on 28 compounds of Ti, V or Cr, G₀W₀ from r²SCAN with the basis correction and the self-energy's diagonal alone missed 9 measured band gaps by 0.3 eV on average (by 6% in the median) and by 0.9 at worst, and was too wide in 7 and too narrow in 2. It lay from 0.27 eV below to 2.61 eV above the 19 measured optical gaps, which excitons can lower, and differed from them by 32% in the median. Spin–orbit coupling was included in 24 of those tests."}, "notes": ["Excitons absorb light below this gap: by some tens of meV in a covalent semiconductor, by up to several tenths of an eV in an oxide, and by 1 to 4 eV where molecular ions or separate groups, such as NO₂⁻ or VO₄³⁻, hold them.", "Coordinates of k are in the reciprocal axes of the conventional cell."], "structure": {"cell": {"a": 10.324, "b": 6.2, "c": 7.211, "beta": 102.11}, "sites": [["K", "2a", 0, 0, 0], ["K", "2c", 0, 0, 0.5], ["K", "4i", 0.3236, 0, 0.3011], ["V", "4i", 0.3624, 0, 0.7975], ["O", "2b", 0, 0.5, 0], ["O", "4i", 0.2139, 0, 0.8587], ["O", "8j", 0.1198, 0.2781, 0.3289]], "relaxed_in": "r²SCAN", "starting_structure": "a calculated one from the Materials Project"}, "values": {"band_gap_eV": 6.13, "gap_type": "indirect, but nearly direct", "valence_top_at": "Γ", "conduction_bottom_at": "zone-boundary point k = (1, 0, 0)", "least_direct_gap_eV": 6.16, "least_direct_gap_at": "Γ", "numerical_error_eV": 0.25, "quasiparticle_weight_at_valence_top": 0.75, "quasiparticle_weight_at_conduction_bottom": 0.76, "gap_between_the_same_states_in_r²SCAN_eV": 3.87, "gap_between_the_same_states_with_bare_exchange_eV": 15.8}, "ground_state": {"method": "r²SCAN", "program": "dft", "energy_above_hull_meV_per_atom": 0, "band_gap_eV": 3.87, "magnetic_order": "none"}, "notes_on_the_results": {"notes": ["Other k-points, in another valley or along a flat band, lie so near an edge in energy that whether the gap is direct is too close to tell. Taken at face value, the valence band is 0.05 eV lower at the zone-boundary point k = (0, 0, 0.5) than at Γ, and the conduction band is 0.03 eV higher at Γ than at the zone-boundary point k = (1, 0, 0).", "On 32 k-points, with the screening and the empty bands cut off at 100 eV, G₀W₀'s gap is an unconverged 6.44 eV between the final edge states. Extrapolating the mesh, from 15 and 32 points, changes that by 0.00 eV. The DFT code's own correction for the incomplete basis, taken from two further runs on that finer mesh, one without it and one with it and with the program's own choice of bands and screening cutoff, changes it by −0.31 eV. The numerical error is about ±0.25 eV, mostly from the basis. The basis's share of that error isn't measured for this crystal, but is taken as 40% of the correction, and at least 0.25 eV.", "The compact d levels of V converge very slowly with the basis in GW, so where they form a band edge, the gap rests on the DFT code's correction for that basis, and may be off by a few tenths of an eV. Its accuracy isn't established for V, where the error may be larger.", "As is usual, this G₀W₀ takes only the self-energy's diagonal, and linearises the quasiparticle equation. The weights Z are from the runs without the basis correction.", "The DFT code gives the quasiparticle levels and their correction for the basis, and our own scripts extrapolate them in k-points and interpolate them onto a denser mesh of k-points."]}, "run_times": {"this_property": ["G₀W₀@r²SCAN quasiparticle energies with their ground state (13 atoms, 15 k-points, 564 bands, 100 eV screening cutoff): 31 s on 4 vCPUs (Intel Xeon).", "G₀W₀@r²SCAN quasiparticle energies with their ground state (13 atoms, 32 k-points, 564 bands, 100 eV screening cutoff): 26 s on 16 vCPUs (Intel Xeon).", "r²SCAN single point with band energies (13 atoms, 48 k-points, bands at 14 k-points): 7 s on 4 vCPUs (Intel Xeon).", "G₀W₀@r²SCAN quasiparticle energies without the basis correction, with their ground state (13 atoms, 32 k-points, 564 bands, 100 eV screening cutoff): 76 s on 4 vCPUs (Intel Xeon).", "G₀W₀@r²SCAN quasiparticle energies with the basis correction, with their ground state (13 atoms, 32 k-points, 360 bands, 100 eV screening cutoff): 47 s on 4 vCPUs (Intel Xeon).", "Together these used 18 vCPU-minutes."]}}